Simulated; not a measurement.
{"formula": "Ni6B2P", "space_group": "Immm", "property": "orbital make-up of the electronic states", "method": {"name": "r²SCAN, with Löwdin's projections of the states", "program": "our DFT code", "known_error": "In our tests on 61 crystals, our DFT code and VASP agreed within 0.05 eV on a centre and 1 point on a share nine times in ten, but another choice of orbitals often changes a share by 10 to 60% of itself, and typically moves a centre by 0.1 eV, or by 0.3 for an early metal's d and 0.7 for a metal's p."}, "notes": ["Our DFT code projects the states on free atoms' orbitals, made orthogonal by Löwdin's method, and our own script averages over energy, so counts and shares are approximate.", "A shell's centre is the mean energy of the middle 80% of its filled states, over all its element's atoms, and its marks are the means around their 10% and 90% points. Its count includes its share of the bonds, so a formally empty shell has one too.", "Energies are from the Fermi level, and states are counted down to −12 eV, or −17 for B 2p and P 3p. A shell may have gaps between its marks, so its centre is a mean and needn't be a level. Weight in a distant band can pull a mark far out, and the centre too.", "Densities of states are of both spins, and are converged to about 5%, except beside narrow peaks and in dips. Those at the Fermi level are averaged over about 0.1 eV, so beside a steep edge they take in its tail.", "The rest of the states lies in shells that aren't named, such as most elements' outer s, or in no orbital, as between the atoms. Most metals' empty p shells aren't projected on, so their neighbours' counts and shares take in part of that weight."], "values": {"filled_shells": {"Ni 3d": {"electrons_per_atom": 8.8, "centre_eV": -2.43, "lower_mark_eV": -4.8, "upper_mark_eV": -0.8}, "B 2p": {"electrons_per_atom": 2.8, "centre_eV": -5.57, "lower_mark_eV": -9.4, "upper_mark_eV": -2.3}, "P 3p": {"electrons_per_atom": 3.7, "centre_eV": -6.28, "lower_mark_eV": -8.8, "upper_mark_eV": -2.6}}, "states_at_the_fermi_level_per_eV_per_atom": 0.47, "mean_states_per_eV_per_atom_in_ranges_from_the_fermi_level": {"−1.5 to 0 eV": 1.19, "−0.3 to 0 eV": 0.54, "0 to 0.3 eV": 0.48, "0 to 1.5 eV": 0.36}, "shares_at_the_fermi_level_percent": {"Ni 3d": 72, "B 2p": 11, "P 3p": 7, "the rest": 10}, "states_at_the_fermi_level_per_eV_per_atom_of_its_element": {"Ni 3d": 0.51, "B 2p": 0.24, "P 3p": 0.28}}, "structure": {"cell": {"a": 6.611, "b": 6.73, "c": 7.518}, "sites": [["Ni", "8l", 0, 0.3106, 0.2405], ["Ni", "8m", 0.1873, 0, 0.1696], ["Ni", "8n", 0.2903, 0.3144, 0], ["B", "4g", 0, 0.1552, 0], ["B", "4i", 0, 0, 0.3786], ["P", "2b", 0, 0.5, 0.5], ["P", "2d", 0.5, 0, 0.5]], "relaxed_in": "r²SCAN", "starting_structure": "a calculated one from the Alexandria database"}, "ground_state": {"method": "r²SCAN", "program": "our DFT code", "energy_above_hull_meV_per_atom": 72, "magnetic_order": "none"}, "notes_on_the_results": {"notes": ["Within 1.5 eV of the Fermi level the density of states, per eV and atom and averaged over about 0.1 eV, is highest (1.70) at −1.10 eV. Within 1.5 eV of the Fermi level it is lowest (0.20) at the upper end of that range."]}, "run_times": {"this_property": ["Our DFT code, r²SCAN single point with density of states (18 atoms, 8×8×8 k-mesh, 14×14×14 k-mesh for the density of states): 67 s on 16 vCPUs (AMD EPYC)."]}}